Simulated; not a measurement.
{"formula": "LiNi2O4", "space_group": "Imma", "property": "effective masses", "method": {"name": "r²SCAN+U without spin–orbit coupling or phonons, as the bare bands' conductivity masses, averaged over each edge's carriers at 300 K", "program": "The DFT code and BoltzTraP2 26.3.1", "known_error": "We have no test on magnets, whose masses depend strongly on the functional and the U."}, "notes": ["A carrier's mass is the harmonic mean over directions.", "The distance to the next band is the least at one k-point, among the states within 0.1 eV of the edge.", "A density-of-states mass is that of one band with both spins which would hold as many carriers.", "The moments are held in their order, which a real crystal may have lost at 300 K. Another order, even of nearly the same energy, can halve or double a heavy mass.", "These masses can depend strongly on the U, and with the same U two codes differed by a quarter in one of our tests. Real carriers in such a crystal may hop as small polarons, which are left out.", "Coordinates of k are in the reciprocal axes of the conventional cell.", "The remaining notes are on the crystal's structure and ground state.", "In our tests on oxides, the gap in r²SCAN with a U missed measured ones by 0.5 eV on average, and was about as often too wide as too narrow.", "r²SCAN+U can choose the wrong magnetic order, or give one to a crystal that really has none."], "caution": "Some of these results are doubtful; see the notes after them.", "structure": {"cell": {"a": 5.569, "b": 5.575, "c": 8.325}, "sites": [["Li", "4e", 0, 0.25, 0.6379], ["Ni", "4a", 0, 0, 0], ["Ni", "4c", 0.25, 0.25, 0.25], ["O", "8h", 0, 0.0256, 0.2238], ["O", "8i", 0.2223, 0.25, 0.0009]], "relaxed_in": "r²SCAN+U (U = 2.4 eV on Ni)", "starting_structure": "a calculated one from the Materials Project"}, "values": {"electron_mass_mₑ": 2.6, "electron_masses_by_direction_mₑ": {"along a": 1.6, "along b": 2.6, "along c": 6.6}, "electron_density_of_states_mass_mₑ": 3.9, "effective_density_of_conduction_states_at_300_K_per_cm3": 1.9e+20, "conduction_bottom_at": "near k = (0.41, 0.5, 0.5)", "distance_to_the_next_conduction_band_of_its_spin_eV": 0.0, "distance_to_the_conduction_bottom_of_the_other_spin_eV": 0.11, "hole_mass_mₑ": 2.1, "hole_masses_by_direction_mₑ": {"along c": 1.4, "along b": 2.5, "along a": 3.4}, "hole_density_of_states_mass_mₑ": 1.6, "effective_density_of_valence_states_at_300_K_per_cm3": 4.9e+19, "valence_top_at": "Γ", "distance_to_the_next_valence_band_of_its_spin_eV": 0.04, "distance_to_the_valence_top_of_the_other_spin_eV": 1.21}, "ground_state": {"method": "r²SCAN+U", "program": "dft", "energy_above_hull_meV_per_atom": 0, "magnetic_order": "ferromagnetic"}, "notes_on_the_results": {"notes": ["HSE06 puts the conduction bottom at zone-boundary point k = (0, 0, 1), so the electrons' masses may differ from these.", "The gap of these bands, 0.45 eV, is well under HSE06's, 1.81, but HSE06 can overstate the gaps of such compounds, so either may be the nearer.", "The real crystal may be a metal, without these band edges."]}, "run_times": {"this_property": ["r²SCAN+U single point with band energies, 7 runs (14 atoms, 300 k-points, spin-polarised): from 8 s (bands at 1 k-point) to 34 s (bands at 320 k-points) on 16 vCPUs, summing to 2.5 min.", "BoltzTraP2, band interpolation and Boltzmann transport (14 atoms, 8 bands, 788 irreducible k-points): 36 s on 4 vCPUs (Intel Xeon).", "Together these used 42 vCPU-minutes."]}}